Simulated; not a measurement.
{"formula": "Ba6AuBi2I3", "space_group": "C2/m", "property": "Bader charges", "method": {"name": "r²SCAN+rVV10, with Bader's analysis of the density", "program": "our DFT code", "known_error": "In our tests on over 100 crystals, our DFT code's and VASP's mean charges of an element differed by 0.01 e in the median, and by about 0.3 e at most, in perchlorates, where our DFT code's match a calculation with all the electrons."}, "notes": ["A Bader charge is not an oxidation state: in a salt it's usually smaller, and in an alloy it also counts how the atoms share the space.", "Our own script averages the atoms' charges, and gives any maximum of the density on a bond between two like atoms of a non-metal or metalloid to those atoms.", "The values leave out spin–orbit coupling.", "The remaining notes are on the crystal's structure and ground state.", "The ground state's band edges weren't searched for again with spin–orbit coupling, so its gap with that may be too wide. The ground state's two gaps alone don't show whether spin–orbit coupling has inverted the bands.", "Without spin–orbit coupling, the gap in r²SCAN+rVV10 of a compound of Pb, Bi or Po can be far wider than the real one, as it is in PbTe and Bi₂Te₃.", "r²SCAN+rVV10 can choose the wrong magnetic order, or give one to a crystal that really has none."], "values": {"mean_charges_e": {"Ba": 1.31, "Au": -1.7, "Bi": -1.8, "I": -0.86}, "mean_basin_volumes_Å3": {"Ba": 31.6, "Au": 51.3, "Bi": 61.1, "I": 56.6}}, "structure": {"cell": {"a": 21.787, "b": 5.016, "c": 10.098, "beta": 104.92}, "sites": [["Ba", "4i", 0.1501, 0, 0.0905], ["Ba", "4i", 0.1733, 0, 0.5709], ["Ba", "4i", 0.5004, 0, 0.7729], ["Au", "2a", 0, 0, 0], ["Bi", "4i", 0.338, 0, 0.669], ["I", "2c", 0, 0, 0.5], ["I", "4i", 0.3261, 0, 0.1618]], "relaxed_in": "r²SCAN+rVV10", "starting_structure": "a calculated one from the Alexandria database"}, "ground_state": {"method": "r²SCAN+rVV10", "program": "our DFT code", "energy_above_hull_meV_per_atom": 29, "magnetic_order": "antiferromagnetic"}, "run_times": {"this_property": ["Our DFT code, r²SCAN+rVV10 single point with Bader charges (24 atoms, 96 k-points, spin-polarised): 4.5 min on 16 vCPUs (Intel Xeon)."]}}